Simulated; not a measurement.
{"formula": "CsRbZnI4", "space_group": "P2_1/m", "property": "Bader charges", "method": {"name": "r²SCAN+rVV10, with Bader's analysis of the density", "program": "our DFT code", "known_error": "In our tests on over 100 crystals, our DFT code's and VASP's mean charges of an element differed by 0.01 e in the median, and by about 0.3 e at most, in perchlorates, where our DFT code's match a calculation with all the electrons."}, "notes": ["A Bader charge is not an oxidation state: in a salt it's usually smaller, and in an alloy it also counts how the atoms share the space.", "Our own script averages the atoms' charges, and gives any maximum of the density on a bond between two like atoms of a non-metal or metalloid to those atoms.", "The values leave out spin–orbit coupling.", "The remaining notes are on the crystal's structure and ground state.", "The gap of a halide in r²SCAN+rVV10 is typically 25 to 35% too narrow, by our tests.", "With spin–orbit coupling a gap in r²SCAN+rVV10 is usually too narrow, so it needn't be nearer the real one than the gap without."], "structure": {"cell": {"a": 7.397, "b": 8.115, "c": 10.851, "beta": 111.23}, "sites": [["Cs", "2e", 0.1855, 0.25, 0.407], ["Rb", "2e", 0.3068, 0.25, 0.9656], ["Zn", "2e", 0.677, 0.25, 0.7834], ["I", "2e", 0.8611, 0.25, 0.0413], ["I", "2e", 0.9048, 0.25, 0.6497], ["I", "4f", 0.4549, 0.5092, 0.7246]], "relaxed_in": "r²SCAN+rVV10", "starting_structure": "a calculated one from the Alexandria database"}, "values": {"mean_charges_e": {"Cs": 0.84, "Rb": 0.84, "Zn": 0.79, "I": -0.62}, "mean_basin_volumes_Å3": {"Cs": 41.9, "Rb": 29.9, "Zn": 15.1, "I": 54.1}}, "ground_state": {"method": "r²SCAN+rVV10", "program": "our DFT code", "energy_above_hull_meV_per_atom": 0, "magnetic_order": "none"}, "run_times": {"this_property": ["Our DFT code, r²SCAN+rVV10 single point with Bader charges (14 atoms, 72 k-points): 29 s on 16 vCPUs (Intel Xeon)."]}}